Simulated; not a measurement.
{"formula": "InRhCl6", "space_group": "C2", "property": "band gap", "method": {"name": "HSE06, without phonons or spin–orbit coupling, but for the values that name the coupling", "program": "dft", "known_error": "In our tests on 13 compounds of Ru, Rh or Os without moments, to which it gave under 2.3 eV, HSE06's gap was always wider than the measured one, by 0.35 eV on average."}, "notes": ["If this gap lies between the filled and the empty d levels of Rh, excitations within that shell can absorb light far below it.", "Coordinates of k are in the reciprocal axes of the conventional cell."], "structure": {"cell": {"a": 6.221, "b": 10.74, "c": 6.108, "beta": 109.3}, "sites": [["In", "2a", 0, 0, 0], ["Rh", "2a", 0, 0.3333, 0], ["Cl", "4c", 0.2245, 0.178, 0.239], ["Cl", "4c", 0.232, 0.3358, 0.7659], ["Cl", "4c", 0.2342, 0.4859, 0.2371]], "relaxed_in": "r²SCAN+rVV10", "starting_structure": "a calculated one from the Open Quantum Materials Database"}, "values": {"band_gap_eV": 3.42, "gap_type": "indirect", "valence_top_at": "zone-boundary point k = (0.5, 0.5, −0.5)", "conduction_bottom_at": "zone-boundary point k = (0, 1, 0.5)", "least_direct_gap_eV": 3.54, "least_direct_gap_at": "zone-boundary point k = (0, 1, 0.5)", "band_gap_with_spin_orbit_eV": 3.41}, "ground_state": {"method": "r²SCAN+rVV10", "program": "dft", "energy_above_hull_meV_per_atom": 0, "band_gap_eV": 2.11, "magnetic_order": "none"}, "notes_on_the_results": {"notes": ["The gap with spin–orbit coupling is HSE06's, less the 0.01 eV that the coupling takes from the gap in r²SCAN on this structure."]}, "run_times": {"this_property": ["HSE06 single point with band energies (8 atoms, 60 k-points, bands at 7 k-points): 18 s on 16 vCPUs (AMD EPYC).", "r²SCAN single point, 2 runs (8 atoms): 12 s (60 k-points) and 16 s (6×6×6 k-mesh) on 4 vCPUs.", "r²SCAN single point with band energies, 2 runs (8 atoms, 60 k-points): 14 s (bands at 31 k-points) and 18 s (bands at 106 k-points) on 4 vCPUs.", "r²SCAN+SOC single point with band energies (8 atoms, 60 k-points, with a search for the band edges over many further k-points): 28 s on 16 vCPUs (AMD EPYC).", "Together these used 16 vCPU-minutes.", "Of these, the runs added for a study of the band edges with spin–orbit coupling (methods run: r²SCAN, r²SCAN+SOC) used 11 vCPU-minutes.", "A calculation may also rest on runs that weren't added for it."]}}